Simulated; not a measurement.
{"formula": "NbCo2Ir", "space_group": "P4/mmm", "property": "optical response and colour of a metal", "method": {"name": "r²SCAN", "program": "dft", "known_error": "In our tests on 21 metals, its reflectance near 633 nm missed the measured one by 4 percentage points in the median, but by 19 to 28 in copper, TiN and AuAl₂, and in an earlier test by 38 in VN."}, "notes": ["The spectrum is that of independent particles, without local fields or spin–orbit coupling. The free electrons' damping isn't calculated, but taken as 0.1 eV. The transitions between bands are smeared by 0.1 eV, and their lifetimes, which would smooth peaks and dips, are left out.", "A reflectance is a flat surface's at normal incidence, and the colour is that of its mirror reflection in daylight. They and ε are means over polarisations. The film is free-standing and has that mean ε, and the sunlight is AM1.5G. The sphere is far smaller than the wavelength, and a value for a range is a mean over photon energy.", "These are the figures of the magnetic order that is given, and can change much with that order. The plasma energy and colour can be far off if the moments are false.", "The lowest plasmon is taken as the first energy at which ε₁ rises through zero with an ε₂ under 2, or under 5 if that zero is sharp. The strongest peak of energy loss can lie far higher. Over 8 eV ε₁ often grazes zero, so the plasmon can be many eV wide, and another zero could have counted. Its energy hasn't been tested against measurement.", "The remaining notes are on the crystal's structure and ground state.", "r²SCAN puts the magnetic metals Cr, Fe and Co too low in energy beside many of their compounds, so one that has been made can seem unstable, most of all where that element is among its competing phases.", "r²SCAN can give a metal moments that are too large, or that the real one lacks, and can choose the wrong order."], "structure": {"cell": {"a": 3.757, "c": 3.697}, "sites": [["Nb", "1a", 0, 0, 0], ["Co", "2e", 0, 0.5, 0.5], ["Ir", "1c", 0.5, 0.5, 0]], "relaxed_in": "r²SCAN", "starting_structure": "a calculated one from the Alexandria database"}, "values": {"unscreened_plasma_energy_of_free_electrons_eV": 4.59, "polarisation_of_plasmon_and_onset": "none, as they are those of the mean ε", "lowest_plasmon_eV": 15.1, "interband_onset_eV": null, "reflectance_percent": {"450 nm": 66, "550 nm": 66, "633 nm": 65, "650 nm": 65}, "permittivity_at_633_nm": {"ε1": 12, "ε2": 51}, "interband_ε2": {"0.5 eV": 34, "0.75 eV": 23, "1 eV": 29, "1.25 eV": 31, "1.5 eV": 37, "2 eV": 50, "3 eV": 29, "5 eV": 9.2}, "colour_CIELAB": {"L*": 85, "a*": -1, "b*": 0, "C*": 1}, "sunlight_absorbed_by_an_opaque_piece_percent": 37, "daylight_through_a_10_nm_film_percent": 7, "width_of_hyperbolic_range_eV": 0.0, "absorption_of_a_small_sphere_in_water_um2_per_um3": {"400 to 700 nm": 6.5, "700 to 1350 nm": 2.3}, "mean_interband_ε2_from_800_to_2500_nm": 30}, "ground_state": {"method": "r²SCAN", "program": "dft", "energy_above_hull_meV_per_atom": 52, "magnetic_order": "ferromagnetic"}, "notes_on_the_results": {"notes": ["The mean ε₁ first rises through zero at 0.74 eV, but with an ε₂ of 29 that is too damped to count as a plasmon. The lowest zero that is sharp, or has little loss, is the plasmon at 15.10 eV.", "Up to 8 eV, the mean ε₂ of the transitions between bands has a local peak of 54 at 1.8 eV. It is already over 1 at 0.3 eV, the lowest energy that is looked at, so no onset is given. A clear window, in which it stays under 1 just above the plasmon, is looked for only where the plasmon lies under 5 eV.", "At 633 nm, depending on the polarisation, it reflects 66% across c and 62% along c, a contrast of 4 points.", "The absorption of a small sphere of it in water has no strong, clear peak between 0.5 and 5 eV, but rises to 47 μm² per μm³ by 5 eV. The sphere's plasmon needs ε₁ near −3.5 and a small ε₂.", "From 2.31 eV to 2.40 eV, ε₁ is negative for one polarisation and positive for another. But to count as hyperbolic it has to be larger in size than ε₂ in both, and no such range is 0.05 eV wide. Within that stretch it comes nearest at 2.34 eV, where ε is −1.9 + 47i across c and 1.6 + 44i along c."]}, "run_times": {"this_property": ["r²SCAN single point with independent-particle optics (4 atoms, 4,800 k-points, 1,200-point k-mesh for the optics, 71 bands, k·p interpolation between the k-points, spin-polarised): 61 s on 4 vCPUs (AMD EPYC)."]}}